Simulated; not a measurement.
{"material": "amorphous SiO₂/largely crystalline HfO₂ with an oxide layer of 75% Ca and 25% Mg", "family": "dipole layers between amorphous silica and largely crystalline hafnia", "design": {"dopant": "Ca", "codopant": "Mg", "share": 25}, "added_cations_1e14_per_cm2": {"Ca": 5.44, "Mg": 1.81}, "method": "Learned potentials made this structure. NEP89 quenched the two films, and PET-MAD relaxed them, and then, with every mass set to 25 u, melted the middle of the stack at 5000 K, held it at 3200 K for 4.5 ps, cooled it to 1400 K in 9 ps and then to 100 K, and relaxed it. r²SCAN at 500 eV (PAW, Γ point, dipole correction) then relaxed it for up to 12 steps, towards 0.12 eV/Å. Atoms tagged 0 stayed where the potentials put them, and those tagged 2 moved as one body. The undoped stacks' and crystalline oxides' values were calculated beforehand in the DFT code, with the same PAW files. A threshold shift is the vacuum step of a blank, which is the same stack with a layer of HfO₂, less this stack's.", "check_against_measurements": "This method missed its check: for six elements, differences between mean shifts were 0.32 V off, where 0.25 was allowed and predicting no change gives 0.44. That supports a large change's direction, and not its size. The other quantities are unchecked. No measured shift was compared for Ca.", "limits": "There is no silicon channel, gate metal or fixed charge, and the layer was put at the interface by hand. The potentials have no explicit long-range electrostatics. PET-MAD's energies favour large dipoles more than r²SCAN's do, so it probably exaggerates differences between layers. The slab's free faces can set its gap. The melt's height is fixed by an assumed volume for each oxide, which the added thickness mostly repeats.", "note": "This is one small glass. Its step scatters from glass to glass by 0.6 to 1.2 V, depending on the layer, so only the mean of many is a prediction. A state's shares are as the DFT code divides it among the atoms, and another division would give other shares.", "zero_of_the_shifts": "The blank only adds HfO₂ to HfO₂, which should shift nothing, yet its vacuum step lies 0.26 ± 0.05 V from that of the stack with no layer, for an unknown cause. So the zero of these shifts is unsure by about that much, and those from the blank were mostly more negative than the measured ones.", "threshold_shift_of_all_cells_V": {"mean": -0.756, "standard_error": 0.079, "cells": 127, "mean_from_the_stack_with_no_layer": -0.495}, "r2SCAN": {"vacuum_step_hafnia_less_silica_eV": -1.237, "slab_gap_eV": 4.372, "highest_filled_state_shares": {"O": 0.93, "Si": 0.0, "Hf": 0.06, "Ca": 0.0, "Mg": 0.0}, "lowest_empty_state_shares": {"O": 0.4, "Si": 0.0, "Hf": 0.6, "Ca": 0.0, "Mg": 0.0}, "threshold_shift_V": 0.261, "largest_force_left_eV_per_angstrom": 0.109, "dopants": {"Ca": {"effective_coordination_number": 4.76, "oxygen_bond_angstrom": 2.352, "share_of_its_oxygens_on_Si": 0.73, "share_of_its_oxygens_on_Hf": 0.35}, "Mg": {"effective_coordination_number": 3.92, "oxygen_bond_angstrom": 1.978, "share_of_its_oxygens_on_Si": 0.88, "share_of_its_oxygens_on_Hf": 0.12}}, "Si_O_Si_bridges": 40, "oxygens_on_one_Si": 16, "O_O_bonds": 0}, "structure_from_the_learned_potentials": {"cell_angstrom": [10.5, 10.5, 29.0], "elements": "O O O O O O Si O Si Si Si O O O O O Si Si Si O O O O O O Si Si Si O O O Si O O O O Si O O O O Si O O O O Si Si O O Si Si O O Si O O O O O Si Si Si Si O O O Si O O O Si O O Hf O O Hf O Hf O O O Hf O Hf O O O O Hf O Hf Hf Hf Hf O O O O O O Hf O O O Hf O Hf O O O O Hf O O Hf Hf O O O Hf O O Hf O Hf O O O Hf Hf O O O Hf Hf O O O O Hf O O O Ca Ca O Ca O Ca Mg Ca O O O O Ca Mg O", "tags": "1011100110110100010100100110001000010111100100001000111100111110010101012111221222212211122121112112112221111211222212122112211221112212211122211111111111111111", "positions_angstrom": [[8.042, 2.73, 10.011], [5.072, 6.774, 6.7], [5.694, 6.031, 10.178], [8.367, 4.596, 12.041], [1.422, 8.175, 12.087], [7.881, 7.636, 6.363], [1.552, 8.604, 6.706], [6.027, 8.472, 11.184], [4.152, 5.569, 9.998], [4.148, 9.952, 6.538], [9.728, 1.445, 12.983], [3.354, 6.696, 10.927], [2.979, 3.093, 6.608], [3.489, 2.321, 12.461], [3.766, 5.393, 8.43], [9.77, 1.144, 8.795], [4.413, 2.364, 6.839], [2.399, 10.145, 16.551], [8.202, 1.289, 9.199], [3.955, 4.139, 10.682], [1.189, 4.68, 8.189], [5.832, 3.13, 6.531], [2.449, 10.465, 12.394], [2.469, 7.542, 7.57], [9.342, 5.638, 5.642], [1.739, 6.696, 11.439], [3.791, 0.763, 12.023], [9.357, 4.074, 6.089], [6.7, 7.83, 8.555], [0.802, 9.751, 7.569], [0.985, 6.722, 10.01], [0.252, 5.694, 9.05], [4.373, 0.968, 5.991], [9.897, 6.681, 8.05], [2.63, 5.498, 6.107], [9.407, 6.696, 13.199], [3.447, 0.871, 8.992], [10.412, 2.188, 14.242], [0.778, 9.911, 10.207], [5.981, 2.944, 12.038], [6.89, 6.613, 13.307], [7.42, 2.819, 6.811], [1.883, 1.278, 8.809], [4.539, 4.749, 13.203], [0.444, 3.66, 6.001], [4.423, 2.023, 8.427], [1.805, 4.212, 6.732], [0.62, 0.262, 8.808], [5.099, 0.309, 12.821], [3.784, 10.035, 8.131], [9.432, 7.019, 6.51], [6.34, 7.835, 6.977], [2.657, 8.678, 16.004], [9.882, 4.662, 9.959], [6.572, 7.411, 10.133], [1.492, 5.48, 12.38], [8.34, 2.939, 5.403], [7.462, 1.465, 7.744], [10.381, 10.427, 12.544], [3.993, 0.595, 10.454], [4.54, 3.546, 12.075], [8.133, 6.206, 12.355], [3.922, 4.79, 14.747], [3.541, 6.37, 7.155], [8.438, 3.956, 7.487], [7.638, 0.225, 10.248], [2.795, 9.296, 5.833], [9.05, 3.645, 10.882], [5.598, 9.187, 6.413], [9.96, 2.59, 11.765], [0.24, 7.899, 5.966], [1.156, 9.74, 11.786], [7.743, 3.089, 21.579], [3.531, 3.051, 17.933], [2.09, 6.505, 19.459], [3.523, 8.301, 19.985], [7.743, 10.09, 21.58], [3.904, 1.336, 22.076], [0.906, 4.967, 15.777], [1.239, 6.584, 23.171], [7.787, 1.338, 23.536], [10.271, 6.586, 21.778], [10.27, 3.086, 21.78], [7.677, 3.022, 19.471], [2.534, 4.835, 23.548], [1.24, 3.084, 23.172], [0.572, 6.462, 17.925], [1.152, 1.269, 19.617], [6.012, 6.032, 18.523], [7.786, 4.837, 23.535], [6.494, 3.084, 23.166], [6.444, 8.543, 19.402], [9.157, 4.836, 22.064], [2.234, 3.028, 19.477], [4.589, 4.917, 17.963], [10.194, 1.268, 18.251], [0.093, 1.335, 23.592], [1.045, 4.618, 19.424], [9.016, 8.373, 19.944], [5.347, 1.334, 23.597], [3.703, 1.308, 19.97], [8.828, 2.824, 17.824], [1.24, 10.084, 23.172], [0.092, 4.836, 23.594], [2.493, 6.588, 21.59], [8.798, 4.823, 16.025], [1.789, 6.842, 16.093], [8.528, 4.863, 19.761], [7.652, 9.998, 19.521], [10.269, 10.085, 21.781], [5.73, 1.524, 16.365], [8.987, 1.386, 19.954], [5.018, 10.085, 21.784], [6.493, 6.584, 23.165], [2.534, 1.338, 23.549], [5.346, 8.334, 23.597], [4.921, 1.554, 18.145], [9.157, 1.335, 22.064], [8.463, 7.227, 17.654], [2.492, 3.09, 21.589], [7.744, 6.589, 21.579], [7.537, 6.834, 19.385], [5.109, 4.73, 15.906], [2.534, 8.337, 23.546], [3.906, 8.335, 22.075], [8.941, 10.153, 17.903], [10.108, 8.376, 17.903], [5.346, 4.835, 23.597], [7.786, 8.336, 23.534], [0.815, 2.773, 17.391], [2.478, 9.945, 19.52], [10.241, 4.588, 17.387], [0.092, 8.334, 23.594], [5.018, 3.085, 21.784], [3.074, 6.299, 17.671], [6.494, 10.084, 23.166], [9.157, 8.335, 22.064], [1.122, 8.402, 19.345], [6.488, 1.144, 19.342], [1.01, 10.208, 17.484], [5.018, 6.584, 21.783], [3.904, 4.834, 22.076], [2.492, 10.091, 21.59], [3.612, 4.866, 19.886], [3.529, 10.448, 17.758], [8.253, 9.266, 11.847], [4.833, 7.227, 12.794], [2.433, 0.828, 15.498], [10.481, 4.612, 13.635], [3.064, 3.463, 14.925], [4.369, 1.542, 14.684], [6.681, 1.236, 11.811], [7.096, 3.365, 16.153], [6.076, 3.419, 18.321], [3.251, 6.272, 14.762], [8.041, 6.999, 10.858], [0.024, 7.93, 15.961], [8.492, 6.907, 15.344], [1.471, 2.548, 15.496], [8.19, 0.953, 13.022]]}, "structure_after_r2SCAN": {"cell_angstrom": [10.5, 10.5, 29.0], "elements": "O O O O O O Si O Si Si Si O O O O O Si Si Si O O O O O O Si Si Si O O O Si O O O O Si O O O O Si O O O O Si Si O O Si Si O O Si O O O O O Si Si Si Si O O O Si O O O Si O O Hf O O Hf O Hf O O O Hf O Hf O O O O Hf O Hf Hf Hf Hf O O O O O O Hf O O O Hf O Hf O O O O Hf O O Hf Hf O O O Hf O O Hf O Hf O O O Hf Hf O O O Hf Hf O O O O Hf O O O Ca Ca O Ca O Ca Mg Ca O O O O Ca Mg O", "tags": "1011100110110100010100100110001000010111100100001000111100111110010101012111221222212211122121112112112221111211222212122112211221112212211122211111111111111111", "positions_angstrom": [[8.024, 2.732, 9.986], [5.072, 6.774, 6.7], [5.673, 6.048, 10.176], [8.316, 4.6, 11.994], [1.381, 8.16, 12.086], [7.881, 7.636, 6.363], [1.552, 8.604, 6.706], [6.009, 8.495, 11.173], [4.14, 5.566, 9.998], [4.148, 9.952, 6.538], [9.693, 1.437, 12.963], [3.327, 6.676, 10.93], [2.979, 3.093, 6.608], [3.466, 2.304, 12.398], [3.766, 5.393, 8.43], [9.77, 1.144, 8.795], [4.413, 2.364, 6.839], [2.295, 10.154, 16.416], [8.202, 1.289, 9.199], [3.957, 4.111, 10.626], [1.189, 4.68, 8.189], [5.832, 3.13, 6.531], [2.44, 10.436, 12.366], [2.469, 7.542, 7.57], [9.342, 5.638, 5.642], [1.712, 6.683, 11.44], [3.776, 0.739, 12.001], [9.357, 4.074, 6.089], [6.7, 7.83, 8.555], [0.802, 9.751, 7.569], [0.976, 6.727, 10.004], [0.252, 5.694, 9.05], [4.373, 0.968, 5.991], [9.897, 6.681, 8.05], [2.63, 5.498, 6.107], [9.362, 6.71, 13.132], [3.447, 0.871, 8.992], [10.347, 2.186, 14.226], [0.774, 9.899, 10.196], [5.966, 2.912, 12.024], [6.838, 6.609, 13.246], [7.42, 2.819, 6.811], [1.883, 1.278, 8.809], [4.501, 4.76, 13.114], [0.444, 3.66, 6.001], [4.423, 2.023, 8.427], [1.805, 4.212, 6.732], [0.62, 0.262, 8.808], [5.068, 0.282, 12.819], [3.784, 10.035, 8.131], [9.432, 7.019, 6.51], [6.34, 7.835, 6.977], [2.553, 8.683, 15.875], [9.882, 4.655, 9.951], [6.55, 7.426, 10.127], [1.445, 5.466, 12.371], [8.34, 2.939, 5.403], [7.462, 1.465, 7.744], [10.373, 10.433, 12.53], [4.005, 0.564, 10.439], [4.526, 3.526, 12.023], [8.086, 6.209, 12.301], [3.86, 4.809, 14.64], [3.541, 6.37, 7.155], [8.438, 3.956, 7.487], [7.642, 0.213, 10.235], [2.795, 9.296, 5.833], [9.026, 3.647, 10.861], [5.598, 9.187, 6.413], [9.92, 2.59, 11.753], [0.24, 7.899, 5.966], [1.137, 9.726, 11.774], [7.616, 3.086, 21.439], [3.417, 3.047, 17.787], [1.978, 6.514, 19.325], [3.409, 8.299, 19.841], [7.616, 10.087, 21.44], [3.778, 1.332, 21.936], [0.869, 4.935, 15.704], [1.112, 6.581, 23.031], [7.66, 1.334, 23.396], [10.144, 6.583, 21.638], [10.143, 3.083, 21.64], [7.567, 3.017, 19.34], [2.407, 4.832, 23.408], [1.112, 3.081, 23.032], [0.469, 6.474, 17.802], [1.036, 1.254, 19.484], [5.918, 6.003, 18.41], [7.659, 4.834, 23.394], [6.367, 3.081, 23.026], [6.344, 8.537, 19.233], [9.03, 4.832, 21.924], [2.115, 3.015, 19.33], [4.475, 4.92, 17.852], [10.082, 1.259, 18.119], [-0.034, 1.332, 23.452], [0.933, 4.611, 19.278], [8.91, 8.375, 19.802], [5.22, 1.331, 23.457], [3.588, 1.315, 19.83], [8.718, 2.836, 17.696], [1.113, 10.081, 23.032], [-0.034, 4.833, 23.454], [2.366, 6.585, 21.45], [8.74, 4.828, 15.883], [1.702, 6.842, 15.971], [8.429, 4.856, 19.625], [7.539, 9.993, 19.38], [10.142, 10.081, 21.641], [5.667, 1.528, 16.273], [8.876, 1.382, 19.813], [4.89, 10.082, 21.644], [6.366, 6.58, 23.025], [2.407, 1.335, 23.409], [5.219, 8.33, 23.457], [4.817, 1.564, 18.029], [9.03, 1.332, 21.924], [8.36, 7.213, 17.517], [2.365, 3.086, 21.449], [7.617, 6.586, 21.439], [7.438, 6.829, 19.247], [5.034, 4.745, 15.805], [2.407, 8.334, 23.406], [3.779, 8.331, 21.935], [8.823, 10.149, 17.758], [10.001, 8.381, 17.76], [5.22, 4.831, 23.457], [7.659, 8.333, 23.394], [0.716, 2.765, 17.302], [2.375, 9.94, 19.382], [10.151, 4.587, 17.282], [-0.035, 8.33, 23.454], [4.891, 3.082, 21.644], [2.98, 6.314, 17.551], [6.367, 10.08, 23.026], [9.03, 8.332, 21.924], [1.016, 8.416, 19.194], [6.383, 1.14, 19.217], [0.894, 10.213, 17.322], [4.891, 6.581, 21.643], [3.778, 4.831, 21.936], [2.365, 10.088, 21.45], [3.488, 4.856, 19.75], [3.423, 10.452, 17.623], [8.265, 9.253, 11.849], [4.785, 7.268, 12.773], [2.358, 0.848, 15.376], [10.396, 4.61, 13.609], [3.002, 3.483, 14.802], [4.302, 1.579, 14.62], [6.647, 1.195, 11.795], [7.03, 3.381, 16.067], [5.95, 3.414, 18.224], [3.198, 6.292, 14.653], [8.02, 7.008, 10.82], [-0.078, 7.904, 15.829], [8.37, 6.925, 15.243], [1.423, 2.582, 15.433], [8.164, 0.919, 12.992]]}, "run_times": ["melt and quench of 2 cells with the learned potential PET-MAD, 64 runs (160 atoms): 1,933 to 5,438 s each on 4 vCPUs (AMD EPYC, Intel Xeon).", "r²SCAN relaxation, 127 runs (160 atoms): 93 to 488 s each on 16 vCPUs (AMD EPYC, Intel Xeon).", "HSE06 single point, 4 runs (160 atoms): 426 to 916 s each on 16 vCPUs (AMD EPYC, Intel Xeon)."]}